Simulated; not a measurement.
{"series": "Core levels after a step on bare Pt(111): HY dissociates at a bond to H", "what_changes": "the molecule HY", "about": "These values are gathered from the members' own records, and the series may have further members that aren't given here. A pair of members is compared in the methods that have both. The methods disagree on it if two put it in opposite orders, each by more than any stated margin, and it's otherwise too close to tell if one is within that margin. Signs are counted likewise. A percentage is null where the mean size is within the margin. Agreement between methods doesn't show that they're right.", "quantities": [{"quantity": "shift from the substrate's own line, of a surface atom that the species has changed, in eV", "methods_and_checks": ["Plane-wave PAW DFT in VASP 6.6.1, as the difference of total energies with and without a core hole, corrected on a surface for the hole's periodic images. Each functional takes the same structure, which r²SCAN+rVV10 in our DFT code relaxed, mostly from a learned potential's proposal. Each element's binding energies are tied to one measured line, so the functionals' agreement on their size shows little, and it's their changes between members that test them. The runs have a frozen core, and on our test molecules r²SCAN's 2p shifts of Al, Si, P and S were on average 6 to 7% larger than all-electron PySCF's, by up to 0.6 eV, and some metals' were off by as large a share or more. A small shift whose initial- and final-state parts nearly cancel can be off by a larger one. A member with unlike atoms of an element gives the sort that its note names. Unless the quantity names an element, that atom can be of another element from one member to the next, as the one that binds comes first. Outside metals each face has its own zero, its vacuum level, so a change of binding energy between faces includes that of their potentials, and spectra wouldn't show it as it stands. Members can differ in their site and coverage, and their own records have the known errors."], "members": [{"member": "H₂", "note": "4f7/2 of surface Pt bonded to 2 H and 9 Pt; its own record has a doubt", "r²SCAN": -0.08, "RPBE": -0.1, "PBEsol": -0.12}, {"member": "H₂O", "note": "4f7/2 of surface Pt bonded to 9 Pt, and to O of the species; its own record has a doubt", "r²SCAN": 0.06, "RPBE": 0.01, "PBEsol": 0.01}, {"member": "NH₃", "note": "4f7/2 of surface Pt bonded to 9 Pt, and to N of the species; its own record has a doubt", "r²SCAN": 0.32, "RPBE": 0.26, "PBEsol": 0.25}, {"member": "N₂H₄", "note": "4f7/2 of surface Pt bonded to 9 Pt, and to N of the species; its own record has a doubt", "r²SCAN": 0.31, "RPBE": 0.25, "PBEsol": 0.24}], "agreement": {"margin": 0.1, "all methods": {"on_each_member's_sign": {"agree": 2, "disagree": 0, "too_close_to_tell": 2}, "on_each_pair's_order": {"agree": 5, "disagree": 0, "too_close_to_tell": 1}}, "RPBE against r²SCAN": {"on_each_member's_sign": {"agree": 2, "disagree": 0, "too_close_to_tell": 2}, "on_each_pair's_order": {"agree": 5, "disagree": 0, "too_close_to_tell": 1}, "mean_difference": -0.0475, "mean_absolute_difference_as_percent_of_the_mean_size": 24.7, "mean_absolute_difference_in_changes_between_members_as_percent_of_their_mean_size": 9.0}, "PBEsol against r²SCAN": {"on_each_member's_sign": {"agree": 2, "disagree": 0, "too_close_to_tell": 2}, "on_each_pair's_order": {"agree": 5, "disagree": 0, "too_close_to_tell": 1}, "mean_difference": -0.0575, "mean_absolute_difference_as_percent_of_the_mean_size": 29.9, "mean_absolute_difference_in_changes_between_members_as_percent_of_their_mean_size": 7.6}}}, {"quantity": "N 1s binding energy from the Fermi level, in eV", "methods_and_checks": ["Plane-wave PAW DFT in VASP 6.6.1, as the difference of total energies with and without a core hole, corrected on a surface for the hole's periodic images. Each functional takes the same structure, which r²SCAN+rVV10 in our DFT code relaxed, mostly from a learned potential's proposal. Each element's binding energies are tied to one measured line, so the functionals' agreement on their size shows little, and it's their changes between members that test them. The runs have a frozen core, and on our test molecules r²SCAN's 2p shifts of Al, Si, P and S were on average 6 to 7% larger than all-electron PySCF's, by up to 0.6 eV, and some metals' were off by as large a share or more. A small shift whose initial- and final-state parts nearly cancel can be off by a larger one. A member with unlike atoms of an element gives the sort that its note names. Unless the quantity names an element, that atom can be of another element from one member to the next, as the one that binds comes first. Outside metals each face has its own zero, its vacuum level, so a change of binding energy between faces includes that of their potentials, and spectra wouldn't show it as it stands. Members can differ in their site and coverage, and their own records have the known errors."], "members": [{"member": "NH₃", "note": "1s of N in NH2, bonded to 2 H, and to 2 Pt of the surface; its own record has a doubt", "r²SCAN": 398.32, "RPBE": 398.4, "PBEsol": 398.46}, {"member": "N₂H₄", "note": "1s of N in H3N2, bonded to H and N, and to 2 Pt of the surface; its own record has a doubt", "r²SCAN": 399.51, "RPBE": 399.56, "PBEsol": 399.68}], "agreement": {"margin": 0.1, "all methods": {"on_each_member's_sign": {"agree": 2, "disagree": 0}, "on_each_pair's_order": {"agree": 1, "disagree": 0}}, "RPBE against r²SCAN": {"on_each_member's_sign": {"agree": 2, "disagree": 0}, "on_each_pair's_order": {"agree": 1, "disagree": 0}, "mean_difference": 0.065, "mean_absolute_difference_as_percent_of_the_mean_size": 0.0, "mean_absolute_difference_in_changes_between_members_as_percent_of_their_mean_size": 2.5}, "PBEsol against r²SCAN": {"on_each_member's_sign": {"agree": 2, "disagree": 0}, "on_each_pair's_order": {"agree": 1, "disagree": 0}, "mean_difference": 0.155, "mean_absolute_difference_as_percent_of_the_mean_size": 0.0, "mean_absolute_difference_in_changes_between_members_as_percent_of_their_mean_size": 2.5}}}]}